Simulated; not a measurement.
{"material": "amorphous Zr₀.₉Al₀.₁O₁.₆₇N₀.₁₉ on GaN", "family": "amorphous insulators on GaN and silicon carbide", "design": {"channel": "GaN", "host": "Zr", "guest": "Al", "share": 0.1, "nitrogen": 0.1}, "what": "one periodic stack of amorphous Zr₀.₉Al₀.₁O₁.₆₇N₀.₁₉ and GaN(0001), with two interfaces", "formula": "Al4Ga120Zr34H18N128O71", "method": "Quenched from the melt with the learned potential PET-MAD, and partly relaxed in r²SCAN with the channel's inner planes held. The barriers use this stack's line-up, HSE06 edges for the channel, and dielectric-dependent PBE0 edges for the vibrating glass. The channel is two mirrored halves, whose backs are capped with hydrogen and face each other across a gap.", "check_against_measurements": {"summary": "Barriers for holes were compared with 18 photoemission values from three groups, mostly of simple oxides on GaN. A change of insulator within one group's values was 0.63 eV off, against 1.03 eV for predicting no change, but among the metal oxides alone it was hardly better than predicting no change. Barriers for electrons failed the same check (1.6 eV off, no better than no change), and oxynitrides, the interface's own dipole and the other properties are unchecked.", "properties": {"barrier for holes": {"bar": "missed, with an error in a change of 0.63 eV, where 0.5 was allowed and predicting no change gives 1.03", "least_change_taken_as_resolved": "0.65 eV"}}, "failed": {"barrier for electrons": "an error in a change of 1.63 eV, against a bar of 0.50 and 1.60 for predicting no change"}}, "known_limit": "Against 12 measured cases on GaN and SiC, ten of this method's conduction edges were within about 0.8 eV, as often high as low. MgO's was about 3 eV too low, and that of an oxide of Al and Ti 1.5 eV too high. So a change in the barrier for electrons between insulators was no better than predicting none.", "caveats": ["By our own rule, a cell is partly crystallised if its cations' strongest Bragg peak is over half a perfect crystal's. Glassy ones have 0.15 to 0.4 of it, and some lie between.", "The hybrid's gaps of these glasses can miss those of real films by about 2 eV either way. Silica's is 9.9 eV against a measured 8.9 (Afanas'ev and Stesmans, 2000), and MgO's barriers on GaN are 2.3 eV for holes and 0.1 for electrons, against a measured 1.2 and 2.8 (Supardan and colleagues, 2019)."], "against_photoemission": "This very pair wasn't compared. In the check's ZrO₂ on GaN, the insulator's conduction edge over the channel's valence edge is 0.32 eV below one group's measured value, and the barrier for holes is 0.75 eV above one group's measured value. Nitrogen moves the valence edge, and this design may miss by another amount.", "quench_ps": 13.8, "partly_crystallised": false, "strongest_bragg_peak_of_the_cations": 0.181, "barriers_ev": {"electrons": 0.978, "holes": 0.687}, "r2scan_gap_at_one_k_point_ev": 1.713, "largest_force_left_ev_angstrom": 0.128, "structure_from_learned_potential": {"lattice_angstrom": [[9.567, 5.524, 0.0], [-9.567, 5.524, 0.0], [0.0, 0.0, 44.88]], "sites_fractional": [["Ga", 0.9972, 0.4972, 0.6258], ["Ga", 0.1654, 0.8289, 0.6254], ["Ga", 0.9999, 0.9976, 0.6253], ["Ga", 0.1612, 0.3295, 0.6261], ["Ga", 0.3354, 0.6672, 0.6246], ["Ga", 0.3326, 0.1682, 0.6247], ["Ga", 0.4973, 0.5006, 0.6212], ["Ga", 0.667, 0.8322, 0.622], ["Ga", 0.4969, 0.999, 0.6253], ["Ga", 0.6642, 0.3303, 0.6258], ["Ga", 0.8331, 0.6657, 0.6249], ["Ga", 0.8254, 0.1585, 0.6274], ["N", 0.1654, 0.6619, 0.611], ["N", 0.3301, 0.9994, 0.6115], ["N", 0.1648, 0.1656, 0.6111], ["N", 0.3265, 0.4966, 0.6106], ["N", 0.5005, 0.835, 0.61], ["N", 0.4998, 0.3327, 0.6104], ["N", 0.6678, 0.6655, 0.6095], ["N", 0.8349, 0.0001, 0.6106], ["N", 0.6641, 0.1644, 0.6114], ["N", 0.8306, 0.4963, 0.6114], ["N", 0.0011, 0.8327, 0.611], ["N", 0.9929, 0.3278, 0.6121], ["Ga", 0.1662, 0.6658, 0.5674], ["Ga", 0.3328, 0.9998, 0.5676], ["Ga", 0.1663, 0.1667, 0.5675], ["Ga", 0.3313, 0.4993, 0.567], ["Ga", 0.4999, 0.8339, 0.5668], ["Ga", 0.5004, 0.3326, 0.567], ["Ga", 0.6678, 0.6668, 0.5664], ["Ga", 0.8345, 0.0012, 0.5672], ["Ga", 0.6668, 0.1665, 0.5678], ["Ga", 0.833, 0.4992, 0.5677], ["Ga", 0.0004, 0.8336, 0.5675], ["Ga", 0.9988, 0.3325, 0.5681], ["N", 0.0, 0.5, 0.553], ["N", 0.1667, 0.8333, 0.553], ["N", 0.0, 0.0, 0.553], ["N", 0.1667, 0.3333, 0.553], ["N", 0.3333, 0.6667, 0.553], ["N", 0.3333, 0.1667, 0.553], ["N", 0.5, 0.5, 0.553], ["N", 0.6667, 0.8333, 0.553], ["N", 0.5, 0.0, 0.553], ["N", 0.6667, 0.3333, 0.553], ["N", 0.8333, 0.6667, 0.553], ["N", 0.8333, 0.1667, 0.553], ["Ga", 0.0, 0.5, 0.5094], ["Ga", 0.1667, 0.8333, 0.5094], ["Ga", 0.0, 0.0, 0.5094], ["Ga", 0.1667, 0.3333, 0.5094], ["Ga", 0.3333, 0.6667, 0.5094], ["Ga", 0.3333, 0.1667, 0.5094], ["Ga", 0.5, 0.5, 0.5094], ["Ga", 0.6667, 0.8333, 0.5094], ["Ga", 0.5, 0.0, 0.5094], ["Ga", 0.6667, 0.3333, 0.5094], ["Ga", 0.8333, 0.6667, 0.5094], ["Ga", 0.8333, 0.1667, 0.5094], ["N", 0.1667, 0.6667, 0.4952], ["N", 0.3333, 1.0, 0.4952], ["N", 0.1667, 0.1667, 0.4952], ["N", 0.3333, 0.5, 0.4952], ["N", 0.5, 0.8333, 0.4952], ["N", 0.5, 0.3333, 0.4952], ["N", 0.6667, 0.6667, 0.4952], ["N", 0.8333, 1.0, 0.4952], ["N", 0.6667, 0.1667, 0.4952], ["N", 0.8333, 0.5, 0.4952], ["N", 0.0, 0.8333, 0.4952], ["N", 1.0, 0.3333, 0.4952], ["Ga", 0.1667, 0.6667, 0.4516], ["Ga", 0.3333, 1.0, 0.4516], ["Ga", 0.1667, 0.1667, 0.4516], ["Ga", 0.3333, 0.5, 0.4516], ["Ga", 0.5, 0.8333, 0.4516], ["Ga", 0.5, 0.3333, 0.4516], ["Ga", 0.6667, 0.6667, 0.4516], ["Ga", 0.8333, 1.0, 0.4516], ["Ga", 0.6667, 0.1667, 0.4516], ["Ga", 0.8333, 0.5, 0.4516], ["Ga", 0.0, 0.8333, 0.4516], ["Ga", 1.0, 0.3333, 0.4516], ["N", 0.0, 0.5, 0.4373], ["N", 0.1667, 0.8333, 0.4373], ["N", 0.0, 0.0, 0.4373], ["N", 0.1667, 0.3333, 0.4373], ["N", 0.3333, 0.6667, 0.4373], ["N", 0.3333, 0.1667, 0.4373], ["N", 0.5, 0.5, 0.4373], ["N", 0.6667, 0.8333, 0.4373], ["N", 0.5, 0.0, 0.4373], ["N", 0.6667, 0.3333, 0.4373], ["N", 0.8333, 0.6667, 0.4373], ["N", 0.8333, 0.1667, 0.4373], ["Ga", 0.0, 0.5, 0.3937], ["Ga", 0.1667, 0.8333, 0.3937], ["Ga", 0.0, 0.0, 0.3937], ["Ga", 0.1667, 0.3333, 0.3937], ["Ga", 0.3333, 0.6667, 0.3937], ["Ga", 0.3333, 0.1667, 0.3937], ["Ga", 0.5, 0.5, 0.3937], ["Ga", 0.6667, 0.8333, 0.3937], ["Ga", 0.5, 0.0, 0.3937], ["Ga", 0.6667, 0.3333, 0.3937], ["Ga", 0.8333, 0.6667, 0.3937], ["Ga", 0.8333, 0.1667, 0.3937], ["N", 0.1667, 0.6667, 0.3794], ["N", 0.3333, 1.0, 0.3794], ["N", 0.1667, 0.1667, 0.3794], ["N", 0.3333, 0.5, 0.3794], ["N", 0.5, 0.8333, 0.3794], ["N", 0.5, 0.3333, 0.3794], ["N", 0.6667, 0.6667, 0.3794], ["N", 0.8333, 1.0, 0.3794], ["N", 0.6667, 0.1667, 0.3794], ["N", 0.8333, 0.5, 0.3794], ["N", 0.0, 0.8333, 0.3794], ["N", 1.0, 0.3333, 0.3794], ["H", 0.3333, 1.0, 0.3567], ["H", 0.1667, 0.1667, 0.3567], ["H", 0.3333, 0.5, 0.3567], ["H", 0.5, 0.8333, 0.3567], ["H", 0.6667, 0.6667, 0.3567], ["H", 0.6667, 0.1667, 0.3567], ["H", 0.8333, 0.5, 0.3567], ["H", 0.0, 0.8333, 0.3567], ["H", 1.0, 0.3333, 0.3567], ["Ga", 0.0135, 0.503, 0.9962], ["Ga", 0.1729, 0.8319, 0.9996], ["Ga", 0.0069, 0.9994, 0.9992], ["Ga", 0.1708, 0.3328, 0.0022], ["Ga", 0.3451, 0.6719, 0.0035], ["Ga", 0.3355, 0.1657, 0.9991], ["Ga", 0.5005, 0.4955, 0.9952], ["Ga", 0.6697, 0.8307, 0.0017], ["Ga", 0.5106, 0.0025, 0.0005], ["Ga", 0.6754, 0.338, 0.0011], ["Ga", 0.8359, 0.6657, 0.9988], ["Ga", 0.8426, 0.1722, 0.9996], ["N", 0.1737, 0.6692, 0.0147], ["N", 0.3401, 0.0004, 0.0128], ["N", 0.1699, 0.1636, 0.0149], ["N", 0.3406, 0.5005, 0.014], ["N", 0.5111, 0.8401, 0.0166], ["N", 0.503, 0.3319, 0.0131], ["N", 0.6664, 0.6607, 0.0135], ["N", 0.8397, 0.0016, 0.0129], ["N", 0.6745, 0.1704, 0.0143], ["N", 0.8451, 0.5045, 0.0131], ["N", 0.0044, 0.8312, 0.0133], ["N", 0.0055, 0.3361, 0.015], ["Ga", 0.1662, 0.6662, 0.0578], ["Ga", 0.3341, 0.0, 0.0573], ["Ga", 0.1669, 0.1657, 0.058], ["Ga", 0.3352, 0.4998, 0.0577], ["Ga", 0.5017, 0.8348, 0.0591], ["Ga", 0.5001, 0.3336, 0.057], ["Ga", 0.666, 0.6646, 0.0572], ["Ga", 0.8347, 0.0009, 0.0573], ["Ga", 0.6679, 0.1673, 0.0578], ["Ga", 0.8361, 0.5013, 0.057], ["Ga", 0.0004, 0.8327, 0.0573], ["Ga", 0.0005, 0.3345, 0.0578], ["N", 0.0, 0.5, 0.0721], ["N", 0.1667, 0.8333, 0.0721], ["N", 0.0, 0.0, 0.0721], ["N", 0.1667, 0.3333, 0.0721], ["N", 0.3333, 0.6667, 0.0721], ["N", 0.3333, 0.1667, 0.0721], ["N", 0.5, 0.5, 0.0721], ["N", 0.6667, 0.8333, 0.0721], ["N", 0.5, 0.0, 0.0721], ["N", 0.6667, 0.3333, 0.0721], ["N", 0.8333, 0.6667, 0.0721], ["N", 0.8333, 0.1667, 0.0721], ["Ga", 0.0, 0.5, 0.1157], ["Ga", 0.1667, 0.8333, 0.1157], ["Ga", 0.0, 0.0, 0.1157], ["Ga", 0.1667, 0.3333, 0.1157], ["Ga", 0.3333, 0.6667, 0.1157], ["Ga", 0.3333, 0.1667, 0.1157], ["Ga", 0.5, 0.5, 0.1157], ["Ga", 0.6667, 0.8333, 0.1157], ["Ga", 0.5, 0.0, 0.1157], ["Ga", 0.6667, 0.3333, 0.1157], ["Ga", 0.8333, 0.6667, 0.1157], ["Ga", 0.8333, 0.1667, 0.1157], ["N", 0.1667, 0.6667, 0.13], ["N", 0.3333, 1.0, 0.13], ["N", 0.1667, 0.1667, 0.13], ["N", 0.3333, 0.5, 0.13], ["N", 0.5, 0.8333, 0.13], ["N", 0.5, 0.3333, 0.13], ["N", 0.6667, 0.6667, 0.13], ["N", 0.8333, 1.0, 0.13], ["N", 0.6667, 0.1667, 0.13], ["N", 0.8333, 0.5, 0.13], ["N", 0.0, 0.8333, 0.13], ["N", 1.0, 0.3333, 0.13], ["Ga", 0.1667, 0.6667, 0.1736], ["Ga", 0.3333, 1.0, 0.1736], ["Ga", 0.1667, 0.1667, 0.1736], ["Ga", 0.3333, 0.5, 0.1736], ["Ga", 0.5, 0.8333, 0.1736], ["Ga", 0.5, 0.3333, 0.1736], ["Ga", 0.6667, 0.6667, 0.1736], ["Ga", 0.8333, 1.0, 0.1736], ["Ga", 0.6667, 0.1667, 0.1736], ["Ga", 0.8333, 0.5, 0.1736], ["Ga", 0.0, 0.8333, 0.1736], ["Ga", 1.0, 0.3333, 0.1736], ["N", 0.0, 0.5, 0.1879], ["N", 0.1667, 0.8333, 0.1879], ["N", 0.0, 0.0, 0.1879], ["N", 0.1667, 0.3333, 0.1879], ["N", 0.3333, 0.6667, 0.1879], ["N", 0.3333, 0.1667, 0.1879], ["N", 0.5, 0.5, 0.1879], ["N", 0.6667, 0.8333, 0.1879], ["N", 0.5, 0.0, 0.1879], ["N", 0.6667, 0.3333, 0.1879], ["N", 0.8333, 0.6667, 0.1879], ["N", 0.8333, 0.1667, 0.1879], ["Ga", 0.0, 0.5, 0.2315], ["Ga", 0.1667, 0.8333, 0.2315], ["Ga", 0.0, 0.0, 0.2315], ["Ga", 0.1667, 0.3333, 0.2315], ["Ga", 0.3333, 0.6667, 0.2315], ["Ga", 0.3333, 0.1667, 0.2315], ["Ga", 0.5, 0.5, 0.2315], ["Ga", 0.6667, 0.8333, 0.2315], ["Ga", 0.5, 0.0, 0.2315], ["Ga", 0.6667, 0.3333, 0.2315], ["Ga", 0.8333, 0.6667, 0.2315], ["Ga", 0.8333, 0.1667, 0.2315], ["N", 0.1667, 0.6667, 0.2457], ["N", 0.3333, 1.0, 0.2457], ["N", 0.1667, 0.1667, 0.2457], ["N", 0.3333, 0.5, 0.2457], ["N", 0.5, 0.8333, 0.2457], ["N", 0.5, 0.3333, 0.2457], ["N", 0.6667, 0.6667, 0.2457], ["N", 0.8333, 1.0, 0.2457], ["N", 0.6667, 0.1667, 0.2457], ["N", 0.8333, 0.5, 0.2457], ["N", 0.0, 0.8333, 0.2457], ["N", 1.0, 0.3333, 0.2457], ["H", 0.3333, 1.0, 0.2685], ["H", 0.1667, 0.1667, 0.2685], ["H", 0.3333, 0.5, 0.2685], ["H", 0.5, 0.8333, 0.2685], ["H", 0.6667, 0.6667, 0.2685], ["H", 0.6667, 0.1667, 0.2685], ["H", 0.8333, 0.5, 0.2685], ["H", 0.0, 0.8333, 0.2685], ["H", 1.0, 0.3333, 0.2685], ["O", 0.1296, 0.305, 0.6673], ["O", 0.6332, 0.3074, 0.6674], ["O", 0.3414, 0.6233, 0.8523], ["Zr", 0.2965, 0.9419, 0.8078], ["O", 0.2379, 0.0437, 0.8414], ["Zr", 0.6357, 0.3612, 0.8101], ["O", 0.8257, 0.5476, 0.9], ["O", 0.8613, 0.3049, 0.9045], ["Zr", 0.1791, 0.9792, 0.9304], ["O", 0.5015, 0.9656, 0.7232], ["O", 0.8279, 0.9341, 0.857], ["O", 0.8076, 0.6669, 0.957], ["Zr", 0.8253, 0.8411, 0.9327], ["O", 0.108, 0.2005, 0.8531], ["Zr", 0.342, 0.8255, 0.6934], ["O", 0.0742, 0.4295, 0.7281], ["Zr", 0.5339, 0.6369, 0.8732], ["O", 0.2985, 0.1462, 0.9578], ["Zr", 0.9634, 0.6591, 0.8058], ["O", 0.6281, 0.6699, 0.8332], ["Zr", 0.3977, 0.2358, 0.7545], ["N", 0.323, 0.3363, 0.719], ["O", 0.5802, 0.2871, 0.9081], ["O", 0.8573, 0.6654, 0.665], ["O", 0.1706, 0.7987, 0.6659], ["O", 0.1858, 0.8246, 0.9563], ["O", 0.3775, 0.7253, 0.9643], ["Zr", 0.7985, 0.8484, 0.8111], ["O", 0.9957, 0.1463, 0.7143], ["O", 0.1248, 0.3337, 0.9101], ["O", 0.7534, 0.007, 0.8011], ["O", 0.9422, 0.781, 0.725], ["O", 0.3781, 0.6967, 0.665], ["Zr", 0.4482, 0.121, 0.8812], ["Zr", 0.2115, 0.3941, 0.751], ["Zr", 0.1874, 0.4169, 0.8702], ["O", 0.5838, 0.2181, 0.8452], ["O", 0.2875, 0.1583, 0.9015], ["O", 0.0015, 0.9092, 0.9027], ["Zr", 0.0338, 0.9763, 0.8598], ["O", 0.4571, 0.9063, 0.7886], ["Zr", 0.9859, 0.6599, 0.693], ["O", 0.1121, 0.5714, 0.8808], ["O", 0.5543, 0.0225, 0.9589], ["O", 0.0257, 0.3071, 0.7817], ["Zr", 0.9005, 0.3902, 0.7604], ["Zr", 0.5031, 0.3695, 0.6896], ["O", 0.6682, 0.6712, 0.9067], ["Zr", 0.4824, 0.5452, 0.7994], ["O", 0.2727, 0.9231, 0.8954], ["Zr", 0.975, 0.3167, 0.6914], ["O", 0.6975, 0.3559, 0.9596], ["N", 0.0542, 0.5653, 0.7812], ["Zr", 0.7573, 0.6013, 0.7469], ["Al", 0.1146, 0.8728, 0.741], ["O", 0.1769, 0.7741, 0.7213], ["N", 0.0679, 0.5139, 0.9558], ["Zr", 0.6698, 0.4918, 0.9311], ["Zr", 0.9023, 0.4613, 0.8758], ["O", 0.7965, 0.4892, 0.779], ["Zr", 0.5073, 0.8079, 0.7555], ["Zr", 0.2782, 0.231, 0.8208], ["O", 0.0036, 0.9648, 0.9577], ["Zr", 0.6136, 0.0709, 0.8178], ["O", 0.8009, 0.2434, 0.7231], ["Zr", 0.831, 0.9821, 0.6918], ["N", 0.4216, 0.1494, 0.7938], ["O", 0.1354, 0.8602, 0.7796], ["O", 0.0276, 0.3867, 0.8393], ["O", 0.2137, 0.05, 0.7288], ["O", 0.3807, 0.4508, 0.8891], ["O", 0.7584, 0.9739, 0.9151], ["O", 0.3992, 0.6945, 0.7193], ["O", 0.5699, 0.0459, 0.9015], ["O", 0.178, 0.7284, 0.8288], ["Al", 0.0298, 0.3421, 0.9423], ["O", 0.3339, 0.2019, 0.6659], ["O", 0.4778, 0.3842, 0.8303], ["O", 0.0003, 0.0377, 0.8107], ["O", 0.8627, 0.2121, 0.9585], ["O", 0.3309, 0.7305, 0.9139], ["O", 0.8282, 0.4961, 0.8349], ["O", 0.2434, 0.2544, 0.7773], ["O", 0.6197, 0.743, 0.779], ["O", 0.6167, 0.5637, 0.7126], ["O", 0.4802, 0.9971, 0.6668], ["O", 0.675, 0.8484, 0.7208], ["Zr", 0.1827, 0.5487, 0.8094], ["O", 0.9547, 0.803, 0.8359], ["Zr", 0.5391, 0.68, 0.6912], ["Zr", 0.9422, 0.1809, 0.8198], ["N", 0.7985, 0.1326, 0.6706], ["O", 0.157, 0.3062, 0.9616], ["O", 0.851, 0.7364, 0.7825], ["O", 0.549, 0.8252, 0.8804], ["N", 0.5498, 0.442, 0.7719], ["Zr", 0.1725, 0.1579, 0.6958], ["Al", 0.7188, 0.9872, 0.8776], ["Al", 0.2161, 0.68, 0.946], ["O", 0.7337, 0.2433, 0.7931], ["O", 0.2727, 0.4157, 0.8227], ["O", 0.683, 0.8244, 0.6632], ["O", 0.9998, 0.9992, 0.6674], ["N", 0.4833, 0.4563, 0.9529], ["N", 0.3361, 0.5783, 0.7746], ["Zr", 0.3062, 0.3204, 0.9312], ["O", 0.9905, 0.4874, 0.6683], ["O", 0.5322, 0.2462, 0.721], ["Zr", 0.6235, 0.1466, 0.6986], ["O", 0.4947, 0.5135, 0.6622], ["Zr", 0.2994, 0.77, 0.8715], ["Zr", 0.6975, 0.2063, 0.9319], ["Zr", 0.5335, 0.863, 0.9329], ["O", 0.6627, 0.8232, 0.96], ["O", 0.4274, 0.9527, 0.8458], ["O", 0.7629, 0.1228, 0.8507], ["O", 0.8597, 0.5132, 0.725]]}, "structure_after_r2scan": {"lattice_angstrom": [[9.567, 5.524, 0.0], [-9.567, 5.524, 0.0], [0.0, 0.0, 44.88]], "sites_fractional": [["Ga", 0.9944, 0.4971, 0.6262], ["Ga", 0.1624, 0.8284, 0.6255], ["Ga", 0.9967, 0.9967, 0.6258], ["Ga", 0.158, 0.3291, 0.6265], ["Ga", 0.3325, 0.6669, 0.6248], ["Ga", 0.3295, 0.1679, 0.6252], ["Ga", 0.4948, 0.5005, 0.6215], ["Ga", 0.6646, 0.8312, 0.6226], ["Ga", 0.4939, 0.9982, 0.6257], ["Ga", 0.6609, 0.3297, 0.6262], ["Ga", 0.83, 0.6647, 0.625], ["Ga", 0.8217, 0.1575, 0.6279], ["N", 0.1629, 0.6617, 0.6111], ["N", 0.3276, 0.9992, 0.6117], ["N", 0.1619, 0.1651, 0.6114], ["N", 0.3239, 0.4962, 0.6107], ["N", 0.4985, 0.8347, 0.6103], ["N", 0.4969, 0.3324, 0.6106], ["N", 0.6652, 0.6651, 0.6096], ["N", 0.8322, 0.9994, 0.611], ["N", 0.6609, 0.1639, 0.6116], ["N", 0.8279, 0.4956, 0.6115], ["N", 0.9981, 0.832, 0.6111], ["N", 0.9901, 0.3276, 0.6123], ["Ga", 0.1659, 0.6656, 0.5676], ["Ga", 0.3326, 1.0, 0.5678], ["Ga", 0.166, 0.1666, 0.5677], ["Ga", 0.3309, 0.4992, 0.5672], ["Ga", 0.4998, 0.834, 0.5671], ["Ga", 0.5001, 0.3326, 0.5672], ["Ga", 0.6675, 0.6668, 0.5665], ["Ga", 0.8341, 0.0011, 0.5675], ["Ga", 0.6665, 0.1664, 0.568], ["Ga", 0.8326, 0.4991, 0.5678], ["Ga", 0.0001, 0.8336, 0.5676], ["Ga", 0.9983, 0.3324, 0.5683], ["N", 0.0, 0.5, 0.553], ["N", 0.1667, 0.8333, 0.553], ["N", 0.0, 0.0, 0.553], ["N", 0.1667, 0.3333, 0.553], ["N", 0.3333, 0.6667, 0.553], ["N", 0.3333, 0.1667, 0.553], ["N", 0.5, 0.5, 0.553], ["N", 0.6667, 0.8333, 0.553], ["N", 0.5, 0.0, 0.553], ["N", 0.6667, 0.3333, 0.553], ["N", 0.8333, 0.6667, 0.553], ["N", 0.8333, 0.1667, 0.553], ["Ga", 0.0, 0.5, 0.5094], ["Ga", 0.1667, 0.8333, 0.5094], ["Ga", 0.0, 0.0, 0.5094], ["Ga", 0.1667, 0.3333, 0.5094], ["Ga", 0.3333, 0.6667, 0.5094], ["Ga", 0.3333, 0.1667, 0.5094], ["Ga", 0.5, 0.5, 0.5094], ["Ga", 0.6667, 0.8333, 0.5094], ["Ga", 0.5, 0.0, 0.5094], ["Ga", 0.6667, 0.3333, 0.5094], ["Ga", 0.8333, 0.6667, 0.5094], ["Ga", 0.8333, 0.1667, 0.5094], ["N", 0.1667, 0.6667, 0.4952], ["N", 0.3333, 1.0, 0.4952], ["N", 0.1667, 0.1667, 0.4952], ["N", 0.3333, 0.5, 0.4952], ["N", 0.5, 0.8333, 0.4952], ["N", 0.5, 0.3333, 0.4952], ["N", 0.6667, 0.6667, 0.4952], ["N", 0.8333, 1.0, 0.4952], ["N", 0.6667, 0.1667, 0.4952], ["N", 0.8333, 0.5, 0.4952], ["N", 0.0, 0.8333, 0.4952], ["N", 1.0, 0.3333, 0.4952], ["Ga", 0.1667, 0.6667, 0.4516], ["Ga", 0.3333, 1.0, 0.4516], ["Ga", 0.1667, 0.1667, 0.4516], ["Ga", 0.3333, 0.5, 0.4516], ["Ga", 0.5, 0.8333, 0.4516], ["Ga", 0.5, 0.3333, 0.4516], ["Ga", 0.6667, 0.6667, 0.4516], ["Ga", 0.8333, 1.0, 0.4516], ["Ga", 0.6667, 0.1667, 0.4516], ["Ga", 0.8333, 0.5, 0.4516], ["Ga", 0.0, 0.8333, 0.4516], ["Ga", 1.0, 0.3333, 0.4516], ["N", 0.0, 0.5, 0.4373], ["N", 0.1667, 0.8333, 0.4373], ["N", 0.0, 0.0, 0.4373], ["N", 0.1667, 0.3333, 0.4373], ["N", 0.3333, 0.6667, 0.4373], ["N", 0.3333, 0.1667, 0.4373], ["N", 0.5, 0.5, 0.4373], ["N", 0.6667, 0.8333, 0.4373], ["N", 0.5, 0.0, 0.4373], ["N", 0.6667, 0.3333, 0.4373], ["N", 0.8333, 0.6667, 0.4373], ["N", 0.8333, 0.1667, 0.4373], ["Ga", 0.0, 0.5, 0.3937], ["Ga", 0.1667, 0.8333, 0.3937], ["Ga", 0.0, 0.0, 0.3937], ["Ga", 0.1667, 0.3333, 0.3937], ["Ga", 0.3333, 0.6667, 0.3937], ["Ga", 0.3333, 0.1667, 0.3937], ["Ga", 0.5, 0.5, 0.3937], ["Ga", 0.6667, 0.8333, 0.3937], ["Ga", 0.5, 0.0, 0.3937], ["Ga", 0.6667, 0.3333, 0.3937], ["Ga", 0.8333, 0.6667, 0.3937], ["Ga", 0.8333, 0.1667, 0.3937], ["N", 0.1667, 0.6667, 0.3794], ["N", 0.3333, 1.0, 0.3794], ["N", 0.1667, 0.1667, 0.3794], ["N", 0.3333, 0.5, 0.3794], ["N", 0.5, 0.8333, 0.3794], ["N", 0.5, 0.3333, 0.3794], ["N", 0.6667, 0.6667, 0.3794], ["N", 0.8333, 1.0, 0.3794], ["N", 0.6667, 0.1667, 0.3794], ["N", 0.8333, 0.5, 0.3794], ["N", 0.0, 0.8333, 0.3794], ["N", 1.0, 0.3333, 0.3794], ["H", 0.3333, 1.0, 0.3567], ["H", 0.1667, 0.1667, 0.3567], ["H", 0.3333, 0.5, 0.3567], ["H", 0.5, 0.8333, 0.3567], ["H", 0.6667, 0.6667, 0.3567], ["H", 0.6667, 0.1667, 0.3567], ["H", 0.8333, 0.5, 0.3567], ["H", 0.0, 0.8333, 0.3567], ["H", 1.0, 0.3333, 0.3567], ["Ga", 0.012, 0.5051, 0.9964], ["Ga", 0.171, 0.8339, 0.9996], ["Ga", 0.0048, 0.0011, 0.9991], ["Ga", 0.1691, 0.3343, 0.0021], ["Ga", 0.343, 0.6738, 0.0034], ["Ga", 0.3335, 0.1672, 0.999], ["Ga", 0.4988, 0.4969, 0.9953], ["Ga", 0.668, 0.8323, 0.0016], ["Ga", 0.5091, 0.0043, 0.0005], ["Ga", 0.674, 0.3397, 0.0012], ["Ga", 0.8343, 0.6678, 0.9989], ["Ga", 0.841, 0.1742, 0.9996], ["N", 0.1725, 0.6715, 0.0149], ["N", 0.3386, 0.0021, 0.0128], ["N", 0.1684, 0.1653, 0.0148], ["N", 0.3389, 0.5024, 0.0138], ["N", 0.5097, 0.8417, 0.0165], ["N", 0.5016, 0.333, 0.0132], ["N", 0.6652, 0.6627, 0.0136], ["N", 0.8382, 0.0033, 0.0129], ["N", 0.6734, 0.1721, 0.0143], ["N", 0.8434, 0.5065, 0.0132], ["N", 0.0031, 0.8332, 0.0133], ["N", 0.0043, 0.3378, 0.015], ["Ga", 0.1661, 0.6666, 0.0578], ["Ga", 0.334, 0.0003, 0.0572], ["Ga", 0.1666, 0.166, 0.0579], ["Ga", 0.335, 0.5, 0.0576], ["Ga", 0.5016, 0.835, 0.0589], ["Ga", 0.4998, 0.3337, 0.057], ["Ga", 0.6657, 0.6648, 0.0572], ["Ga", 0.8344, 0.0011, 0.0572], ["Ga", 0.6678, 0.1675, 0.0578], ["Ga", 0.836, 0.5017, 0.057], ["Ga", 0.0001, 0.8329, 0.0573], ["Ga", 0.0003, 0.3346, 0.0578], ["N", 0.0, 0.5, 0.0721], ["N", 0.1667, 0.8333, 0.0721], ["N", 0.0, 0.0, 0.0721], ["N", 0.1667, 0.3333, 0.0721], ["N", 0.3333, 0.6667, 0.0721], ["N", 0.3333, 0.1667, 0.0721], ["N", 0.5, 0.5, 0.0721], ["N", 0.6667, 0.8333, 0.0721], ["N", 0.5, 0.0, 0.0721], ["N", 0.6667, 0.3333, 0.0721], ["N", 0.8333, 0.6667, 0.0721], ["N", 0.8333, 0.1667, 0.0721], ["Ga", 0.0, 0.5, 0.1157], ["Ga", 0.1667, 0.8333, 0.1157], ["Ga", 0.0, 0.0, 0.1157], ["Ga", 0.1667, 0.3333, 0.1157], ["Ga", 0.3333, 0.6667, 0.1157], ["Ga", 0.3333, 0.1667, 0.1157], ["Ga", 0.5, 0.5, 0.1157], ["Ga", 0.6667, 0.8333, 0.1157], ["Ga", 0.5, 0.0, 0.1157], ["Ga", 0.6667, 0.3333, 0.1157], ["Ga", 0.8333, 0.6667, 0.1157], ["Ga", 0.8333, 0.1667, 0.1157], ["N", 0.1667, 0.6667, 0.13], ["N", 0.3333, 1.0, 0.13], ["N", 0.1667, 0.1667, 0.13], ["N", 0.3333, 0.5, 0.13], ["N", 0.5, 0.8333, 0.13], ["N", 0.5, 0.3333, 0.13], ["N", 0.6667, 0.6667, 0.13], ["N", 0.8333, 1.0, 0.13], ["N", 0.6667, 0.1667, 0.13], ["N", 0.8333, 0.5, 0.13], ["N", 0.0, 0.8333, 0.13], ["N", 1.0, 0.3333, 0.13], ["Ga", 0.1667, 0.6667, 0.1736], ["Ga", 0.3333, 1.0, 0.1736], ["Ga", 0.1667, 0.1667, 0.1736], ["Ga", 0.3333, 0.5, 0.1736], ["Ga", 0.5, 0.8333, 0.1736], ["Ga", 0.5, 0.3333, 0.1736], ["Ga", 0.6667, 0.6667, 0.1736], ["Ga", 0.8333, 1.0, 0.1736], ["Ga", 0.6667, 0.1667, 0.1736], ["Ga", 0.8333, 0.5, 0.1736], ["Ga", 0.0, 0.8333, 0.1736], ["Ga", 1.0, 0.3333, 0.1736], ["N", 0.0, 0.5, 0.1879], ["N", 0.1667, 0.8333, 0.1879], ["N", 0.0, 0.0, 0.1879], ["N", 0.1667, 0.3333, 0.1879], ["N", 0.3333, 0.6667, 0.1879], ["N", 0.3333, 0.1667, 0.1879], ["N", 0.5, 0.5, 0.1879], ["N", 0.6667, 0.8333, 0.1879], ["N", 0.5, 0.0, 0.1879], ["N", 0.6667, 0.3333, 0.1879], ["N", 0.8333, 0.6667, 0.1879], ["N", 0.8333, 0.1667, 0.1879], ["Ga", 0.0, 0.5, 0.2315], ["Ga", 0.1667, 0.8333, 0.2315], ["Ga", 0.0, 0.0, 0.2315], ["Ga", 0.1667, 0.3333, 0.2315], ["Ga", 0.3333, 0.6667, 0.2315], ["Ga", 0.3333, 0.1667, 0.2315], ["Ga", 0.5, 0.5, 0.2315], ["Ga", 0.6667, 0.8333, 0.2315], ["Ga", 0.5, 0.0, 0.2315], ["Ga", 0.6667, 0.3333, 0.2315], ["Ga", 0.8333, 0.6667, 0.2315], ["Ga", 0.8333, 0.1667, 0.2315], ["N", 0.1667, 0.6667, 0.2457], ["N", 0.3333, 1.0, 0.2457], ["N", 0.1667, 0.1667, 0.2457], ["N", 0.3333, 0.5, 0.2457], ["N", 0.5, 0.8333, 0.2457], ["N", 0.5, 0.3333, 0.2457], ["N", 0.6667, 0.6667, 0.2457], ["N", 0.8333, 1.0, 0.2457], ["N", 0.6667, 0.1667, 0.2457], ["N", 0.8333, 0.5, 0.2457], ["N", 0.0, 0.8333, 0.2457], ["N", 1.0, 0.3333, 0.2457], ["H", 0.3333, 1.0, 0.2685], ["H", 0.1667, 0.1667, 0.2685], ["H", 0.3333, 0.5, 0.2685], ["H", 0.5, 0.8333, 0.2685], ["H", 0.6667, 0.6667, 0.2685], ["H", 0.6667, 0.1667, 0.2685], ["H", 0.8333, 0.5, 0.2685], ["H", 0.0, 0.8333, 0.2685], ["H", 1.0, 0.3333, 0.2685], ["O", 0.1234, 0.3067, 0.6674], ["O", 0.6258, 0.3072, 0.6676], ["O", 0.3336, 0.6263, 0.8522], ["Zr", 0.2855, 0.9445, 0.808], ["O", 0.2233, 0.0433, 0.8413], ["Zr", 0.63, 0.3685, 0.8108], ["O", 0.8229, 0.5533, 0.9002], ["O", 0.8591, 0.3107, 0.9049], ["Zr", 0.1738, 0.9823, 0.9302], ["O", 0.4893, 0.9674, 0.7237], ["O", 0.8128, 0.9328, 0.8574], ["O", 0.8026, 0.6689, 0.9573], ["Zr", 0.8195, 0.8444, 0.9323], ["O", 0.0963, 0.2027, 0.8534], ["Zr", 0.3335, 0.8264, 0.6936], ["O", 0.0641, 0.4331, 0.728], ["Zr", 0.5279, 0.6413, 0.8734], ["O", 0.2926, 0.147, 0.958], ["Zr", 0.9542, 0.6659, 0.8056], ["O", 0.618, 0.6712, 0.8331], ["Zr", 0.3897, 0.2394, 0.7549], ["N", 0.3158, 0.34, 0.719], ["O", 0.5754, 0.2907, 0.9085], ["O", 0.8473, 0.6632, 0.6652], ["O", 0.1629, 0.7991, 0.666], ["O", 0.1805, 0.8277, 0.9565], ["O", 0.3722, 0.7306, 0.9644], ["Zr", 0.7858, 0.851, 0.8111], ["O", 0.9885, 0.148, 0.7146], ["O", 0.1185, 0.3356, 0.9099], ["O", 0.7415, 0.0102, 0.8016], ["O", 0.934, 0.785, 0.7247], ["O", 0.3701, 0.6966, 0.6652], ["Zr", 0.4439, 0.1257, 0.8814], ["Zr", 0.2018, 0.3974, 0.7506], ["Zr", 0.1797, 0.4194, 0.8701], ["O", 0.5772, 0.2243, 0.8454], ["O", 0.2835, 0.1626, 0.9017], ["O", 0.9961, 0.9141, 0.9026], ["Zr", 0.0211, 0.9798, 0.8596], ["O", 0.4462, 0.9091, 0.7892], ["Zr", 0.978, 0.6616, 0.6932], ["O", 0.1052, 0.5752, 0.8813], ["O", 0.5513, 0.0256, 0.959], ["O", 0.014, 0.3083, 0.7812], ["Zr", 0.891, 0.3946, 0.7602], ["Zr", 0.497, 0.3714, 0.6898], ["O", 0.6612, 0.6733, 0.9069], ["Zr", 0.4705, 0.5452, 0.7996], ["O", 0.2709, 0.9276, 0.8962], ["Zr", 0.9672, 0.3171, 0.6914], ["O", 0.6938, 0.3586, 0.9599], ["N", 0.0453, 0.5689, 0.7817], ["Zr", 0.7474, 0.6046, 0.7471], ["Al", 0.1057, 0.8765, 0.741], ["O", 0.1686, 0.7779, 0.7215], ["N", 0.0642, 0.5164, 0.9561], ["Zr", 0.667, 0.4955, 0.9315], ["Zr", 0.8962, 0.4653, 0.8756], ["O", 0.7901, 0.4953, 0.7793], ["Zr", 0.4935, 0.8081, 0.7561], ["Zr", 0.2684, 0.2326, 0.821], ["O", 0.9971, 0.966, 0.9579], ["Zr", 0.604, 0.0751, 0.8177], ["O", 0.7926, 0.2469, 0.723], ["Zr", 0.8239, 0.9812, 0.6925], ["N", 0.4082, 0.1527, 0.7945], ["O", 0.1236, 0.862, 0.7797], ["O", 0.0181, 0.3911, 0.8395], ["O", 0.2055, 0.0535, 0.7293], ["O", 0.3736, 0.4571, 0.8897], ["O", 0.7512, 0.9763, 0.9152], ["O", 0.3888, 0.6954, 0.7195], ["O", 0.5685, 0.0519, 0.9013], ["O", 0.1671, 0.7325, 0.8294], ["Al", 0.0247, 0.3455, 0.9418], ["O", 0.3277, 0.2017, 0.6664], ["O", 0.4677, 0.3878, 0.8307], ["O", 0.988, 0.0411, 0.8109], ["O", 0.8591, 0.2148, 0.9587], ["O", 0.3244, 0.7322, 0.9139], ["O", 0.8187, 0.5024, 0.8353], ["O", 0.2388, 0.2631, 0.7775], ["O", 0.6061, 0.7453, 0.7797], ["O", 0.606, 0.5647, 0.7132], ["O", 0.4738, 0.997, 0.667], ["O", 0.665, 0.8494, 0.7209], ["Zr", 0.1738, 0.5538, 0.8097], ["O", 0.9416, 0.8058, 0.8357], ["Zr", 0.5297, 0.6805, 0.6915], ["Zr", 0.9323, 0.186, 0.8194], ["N", 0.7927, 0.1331, 0.6711], ["O", 0.1541, 0.3102, 0.9615], ["O", 0.8399, 0.7418, 0.7822], ["O", 0.54, 0.828, 0.881], ["N", 0.5441, 0.4457, 0.7727], ["Zr", 0.1657, 0.1605, 0.6959], ["Al", 0.7086, 0.9919, 0.8779], ["Al", 0.2101, 0.6828, 0.9458], ["O", 0.7244, 0.2488, 0.7935], ["O", 0.2597, 0.4158, 0.823], ["O", 0.6775, 0.8241, 0.6638], ["O", 0.9937, 0.9999, 0.6678], ["N", 0.4789, 0.4587, 0.9532], ["N", 0.3245, 0.5809, 0.7748], ["Zr", 0.3018, 0.3248, 0.9311], ["O", 0.983, 0.488, 0.6685], ["O", 0.5241, 0.2485, 0.7215], ["Zr", 0.6148, 0.1475, 0.6989], ["O", 0.491, 0.5157, 0.6623], ["Zr", 0.292, 0.7728, 0.8716], ["Zr", 0.6954, 0.2102, 0.9319], ["Zr", 0.5273, 0.8649, 0.9329], ["O", 0.6583, 0.826, 0.9602], ["O", 0.4191, 0.9581, 0.8459], ["O", 0.7538, 0.1269, 0.8508], ["O", 0.8497, 0.5168, 0.7251]]}, "definitions": "The barrier for holes is the channel's valence edge less the insulator's, and that for electrons is the insulator's conduction edge less the channel's. By our own rule, the glass's valence edge passes over one filled level for every 20 anions, which in oxides usually puts it 0.2 to 0.7 eV under the highest, and with nitrogen can put it further. Its conduction edge passes over up to as many empty levels that are spread over fewer than ten atoms.", "run_times": ["r²SCAN and HSE06 on the channel's crystal (4 atoms): 11 s on 16 vCPUs (Intel Xeon).", "melt, quench and vibrations of the glass with PET-MAD, 6 runs (103 atoms): 1,138 to 2,050 s each on 4 vCPUs (AMD EPYC, Intel Xeon).", "r²SCAN relaxation of the glass in the DFT code, 6 runs (103 atoms): 181 to 484 s each on 16 vCPUs (AMD EPYC, Intel Xeon).", "levels of the glass in the DFT code, once with HSE06 and twice with dielectric-dependent PBE0, 6 runs (103 atoms): 314 to 489 s each on 16 vCPUs (Intel Xeon).", "melt and quench of the insulator on the channel with PET-MAD, 10 runs (285 atoms): 748 to 1,606 s each on 16 vCPUs (AMD EPYC, Intel Xeon).", "r²SCAN relaxation of the stack in the DFT code, 10 runs (375 atoms): 506 to 958 s each on 16 vCPUs (Intel Xeon)."]}